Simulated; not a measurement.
{"formula": "FrCeS2", "space_group": "R-3m", "property": "refractive index and optical absorption", "method": {"name": "r²SCAN+rVV10 by independent particles, moved to HSE06's gap, without excitons, local fields, phonons or spin–orbit coupling", "program": "dft", "known_error": "We have no test on magnets, and in our tests on 54 other crystals with direct gaps over 1.2 eV, it missed the refractive index measured below the gap by 3% on average."}, "notes": ["Spin–orbit coupling, which is left out, splits a partly filled f shell, and may change the gap and this spectrum markedly.", "The onsets share the error of HSE06's gap. We have no test on such magnets, and in our tests on 44 magnetic insulators of 3d metals HSE06 missed the measured gap by 0.7 eV on average.", "Coordinates of k are in the reciprocal axes of the conventional cell.", "The remaining notes are on the crystal's structure and ground state.", "Nearly all the compounds of Fr from which the hull is built are copies of like elements' compounds, so a missing competing phase is likelier than usual.", "r²SCAN leaves the 4f electron of trivalent Ce at the Fermi level, which can make an insulator a metal. A partly filled 4f shell has several states in r²SCAN, and a calculation can end in one that is up to 0.1 eV per atom above the lowest.", "Beside the open 4f shell of trivalent Ce, Eu or Yb, the gap in r²SCAN+rVV10 usually opens at the 4f levels, and was 4 to 8 times too narrow in our tests on five oxides.", "r²SCAN+rVV10 can choose the wrong magnetic order, or give one to a crystal that really has none."], "caution": "Some of these results are doubtful; see the notes after them.", "structure": {"cell": {"a": 4.27, "c": 24.544}, "sites": [["Fr", "3a", 0, 0, 0], ["Ce", "3b", 0, 0, 0.5], ["S", "6c", 0, 0, 0.2277]], "relaxed_in": "r²SCAN+rVV10", "starting_structure": "a guess, made by putting other elements into another crystal's structure, with its cell estimated from like compounds, by learned potentials and a fit to DFT's volumes"}, "values": {"refractive_index_at_long_wavelengths": 2.04, "electronic_permittivity": 4.15, "refractive_index_at_589_nm": 2.1, "refractive_index_at_589_nm_by_polarisation": {"across c": 2.12, "along c": 2.05}, "birefringence_at_long_wavelengths": 0.062, "birefringence_at_589_nm": 0.073, "abbe_number": 21, "onset_of_direct_absorption_at_1_per_μm_eV": 2.88, "onset_above_band_gap_eV": 0.06, "onset_of_direct_absorption_at_10_per_μm_eV": 5.22, "direct_absorption_at_589_nm_per_μm": 0, "efficiency_of_an_ideal_solar_cell_0.5_μm_thick_by_direct_absorption_percent": 5.2}, "ground_state": {"method": "r²SCAN+rVV10", "program": "dft", "energy_above_hull_meV_per_atom": 0, "magnetic_order": "ferromagnetic", "kind_of_order_is_decided_in_this_method": false}, "notes_on_the_results": {"notes": ["Every transition is moved up by 2.17 eV, which makes the least direct gap 2.82 eV, as in HSE06. That is also its band gap, to within 0.02 eV.", "The transition across r²SCAN+rVV10's least direct gap, at the zone-boundary point k = (0, 0.5, 1), is weak: its Kane energy 2|p|²/m is 0.03 eV, as a mean over polarisations (0.04 across c and 0.02 along c). The first transition at that point whose mean Kane energy is 1 eV or more lies 2.22 eV higher.", "The polarisations' onsets lie close together: their spread, from where one reaches 1 per μm to where all do, is 0.06 eV.", "Up to 10 eV, the mean ε₂, smoothed by 0.1 eV, has peaks of 0.47 at 3.1 eV, 5.0 at 6.2 eV and 8.1 at 9.3 eV.", "Sunlight (AM1.5G) offers 3.0 mA/cm² above the band gap of 2.81 eV, of which a film 500 nm thick on a mirror, with no reflection at its front, absorbs 2.2. With only the radiative loss of a perfect absorber with that gap, a film's efficiency would be 5.2%. That is as uncertain as the absorption near the edge.", "The shift exceeds the gap that it corrects, so the strength of the absorption near the edge is uncertain. Where that absorption is strong, the index is uncertain too, even at long wavelengths. In a magnet one shift for all transitions is crude, and those within an ion's own shell, which colour many such crystals, are missing. r²SCAN+rVV10 misplaces the f levels of Ce, so the transitions from or to them are unreliable.", "The remaining notes are on the crystal's structure and ground state.", "The magnetic order is undecided, since the lowest states are too close to rank with confidence.", "The gap depends on the order: in r²SCAN+rVV10 and on the same k-points, another state, with opposed spins and no net moment, has a gap that is 0.07 eV wider."]}, "run_times": {"this_property": ["HSE06 single point with band energies (4 atoms, 50 k-points, bands at 4 k-points, spin-polarised): 94 s on 16 vCPUs (Intel Xeon).", "r²SCAN+rVV10 single point with independent-particle optics, 2 runs (4 atoms, 512 k-points, spin-polarised): 59 s (1 k-point for the optics, 20 empty bands) and 3.5 min (36 empty bands, k·p interpolation between the k-points) on 4 vCPUs (AMD EPYC).", "Together these used 43 vCPU-minutes."]}}